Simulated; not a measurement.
{"formula": "KNiP3O9", "space_group": "R3", "property": "dielectric response", "method": {"name": "r²SCAN+U (U = 2.4 eV on Ni) finite displacements for the vibrations and the Born charges, by forces and Berry phases, and HSE06 perturbation theory for the electronic permittivity, at 0 K, in its magnetic order", "program": "dft", "known_error": "In our tests of this method on magnetic insulators in which HSE06 gave a value, most of them with a U, the electronic permittivity was typically 5% from the measured one (12 crystals, whose mean errors reached 10%), and the static one typically 7% (15, many measured at room temperature, whose mean errors reached 21%)."}, "notes": ["Perturbation theory here doesn't take r²SCAN with spin, so the electronic permittivity is HSE06's, on the same structure.", "The indices and the reflectance, at normal incidence, hold well below the gap and above the vibrations, and the polarisability is by Clausius and Mossotti's relation. A single permittivity is a mean over directions, and the single index and the reflectance follow from the mean electronic permittivity. The principal indices are listed lowest first, and the birefringence is their spread.", "Tensors have x along a and y in the plane of a and b, and a Born tensor is that of the atom at its site's listed position, with a row for each direction of the field. An element's sites are numbered in the structure's order.", "The listed frequencies are harmonic, at Γ and transverse, with each degenerate set given once. Stability away from Γ wasn't calculated.", "The static permittivity is for a cell that keeps its shape, so it leaves out any part from a piezoelectric strain.", "The remaining notes are on the crystal's structure and ground state.", "In our tests on oxides of divalent Mn or Ni, the gap in r²SCAN with a U was mostly too narrow, by up to 1.8 eV.", "r²SCAN+U can choose the wrong magnetic order, or give one to a crystal that really has none."], "caution": "The crystal's structure or ground state is in some doubt; see the notes after the results.", "values": {"static_permittivity": 4.65, "electronic_permittivity": 2.3, "ionic_permittivity": 2.35, "refractive_index": 1.52, "principal_refractive_indices": [1.517, 1.518, 1.518], "birefringence": 0.002, "reflectance_below_the_gap": 0.042, "electronic_polarisability_Å3_per_formula_unit": 14.9, "static_permittivity_tensor": [[4.54, 0, 0], [0, 4.54, 0], [0, 0, 4.87]], "electronic_permittivity_tensor": [[2.31, 0, 0], [0, 2.31, 0], [0, 0, 2.3]], "born_charges_e": [{"site": "K", "mean": 1.22, "tensor": [[1.12, -0.01, 0], [0.01, 1.12, 0], [0, 0, 1.41]]}, {"site": "Ni", "mean": 2.22, "tensor": [[2.38, -0.09, 0], [0.09, 2.38, 0], [0, 0, 1.88]]}, {"site": "P", "mean": 3.49, "tensor": [[3.54, -0.21, -0.5], [-0.37, 3.27, 0], [-0.22, 0.56, 3.66]]}, {"site": "O1", "mean": -1.71, "tensor": [[-1.66, -0.19, 0.78], [-0.17, -1.06, 0.49], [1.0, 0.56, -2.42]]}, {"site": "O2", "mean": -1.47, "tensor": [[-1.55, 0.64, 0.11], [0.79, -1.66, -0.01], [0.17, -0.16, -1.19]]}, {"site": "O3", "mean": -1.45, "tensor": [[-1.41, -0.57, -0.23], [-0.64, -1.82, -0.25], [-0.32, -0.21, -1.14]]}], "infrared_active_frequencies_cm-1": [93, 138, 146, 162, 177, 196, 212, 262, 295, 307, 348, 363, 407, 456, 499, 514, 529, 582, 688, 757, 863, 994, 1092, 1166, 1254, 1259], "permittivity_that_each_adds": [0.53, 0.0, 0.0, 0.14, 0.05, 0.12, 0.0, 0.36, 0.0, 0.0, 0.03, 0.02, 0.08, 0.04, 0.17, 0.07, 0.17, 0.05, 0.01, 0.04, 0.19, 0.09, 0.04, 0.01, 0.14, 0.0], "other_optical_frequencies_cm-1": [], "highest_polar_longitudinal_frequency_cm-1": 1322}, "structure": {"cell": {"a": 10.107, "c": 6.968}, "sites": [["K", "3a", 0, 0, 0], ["Ni", "3a", 0, 0, 0.4922], ["P", "9b", 0.1051, 0.7615, 0.3592], ["O", "9b", 0.0538, 0.7016, 0.5742], ["O", "9b", 0.0778, 0.89, 0.316], ["O", "9b", 0.1881, 0.0732, 0.6671]], "relaxed_in": "r²SCAN+U (U = 2.4 eV on Ni)", "starting_structure": "a measured one from the Crystallography Open Database"}, "ground_state": {"method": "r²SCAN+U", "program": "dft", "energy_above_hull_meV_per_atom": 0, "magnetic_order": "ferromagnetic", "kind_of_order_is_decided_in_this_method": false}, "notes_on_the_results": {"notes": ["Of the 2.35 that the ions add to the mean permittivity, 0.53 comes from the vibration at 93 cm⁻¹ (kinetic energy 76% K and 15% O), 0.36 from that at 261 cm⁻¹ (60% O and 37% Ni) and 0.19 from that at 863 cm⁻¹ (86% O and 14% P). The polar vibrations' mean frequency, weighted by what each adds and taken over inverse squares, is 171 cm⁻¹.", "The lowest optical vibration's kinetic energy is 76% K and 15% O, and the highest one's 55% O and 45% P.", "For comparison, the crystal was relaxed again and calculated wholly in PBEsol, with a U of 6.2 eV on Ni. Its volume there is 0.6% larger. Its gap on the k-mesh is then 4.80 eV. That gives a mean electronic permittivity of 2.46 and a static one of 5.08, with the lowest vibration at 86 cm⁻¹. That relaxation, and any run in PBEsol with phonons or Berry phases, count in this record's times, but not in its values.", "The remaining notes are on the crystal's structure and ground state.", "The magnetic order is undecided, since the lowest states are too close to rank with confidence."]}, "run_times": {"this_property": ["r²SCAN+U finite-difference Γ-point phonons with their ground state (14 atoms, 54 k-points, spin-polarised): 2.5 min on 16 vCPUs (AMD EPYC).", "r²SCAN+U single point with Berry-phase polarisation (14 atoms, 4×4×4 k-mesh, spin-polarised): 22 s on 4 vCPUs (AMD EPYC).", "r²SCAN+U single point with Berry-phase polarisation, 28 runs (14 atoms, 4×4×4 k-mesh, spin-polarised): 8 to 20 s each on 16 vCPUs (AMD EPYC), summing to 6.2 min.", "HSE06 single point (14 atoms, 3×3×3 k-mesh, spin-polarised): 25 s on 16 vCPUs (AMD EPYC).", "HSE06 DFPT permittivity and Born charges with their ground state (14 atoms, 3×3×3 k-mesh, further k-points of its own for the field's response, spin-polarised): 1.7 min on 32 vCPUs (AMD EPYC).", "PBEsol+U single point, 2 runs (14 atoms, spin-polarised): 9 s (54 k-points) and 27 s (6×6×6 k-mesh) on 4 vCPUs (AMD EPYC).", "PBEsol+U relaxation (14 atoms, 54 k-points, spin-polarised, 6 steps): 10 s on 16 vCPUs (AMD EPYC).", "PBEsol+U single point with band energies, 2 runs (14 atoms, 6×6×6 k-mesh, spin-polarised): 13 s (bands at 21 k-points) and 15 s (bands at 45 k-points) on 16 vCPUs (AMD EPYC).", "PBEsol+U DFPT Γ-point phonons, permittivity and Born charges with their ground state (14 atoms, 54 k-points, further k-points of its own for the field's response, spin-polarised): 44 s on 16 vCPUs (AMD EPYC).", "Together these used 3.8 vCPU-hours."]}}